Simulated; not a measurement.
{"formula": "LuIn3", "space_group": "Pm-3m", "property": "optical response and colour of a metal", "method": {"name": "r²SCAN", "program": "dft", "known_error": "In our tests on 21 metals, its reflectance near 633 nm missed the measured one by 4 percentage points in the median, but by 19 to 28 in copper, TiN and AuAl₂, and in an earlier test by 38 in VN."}, "notes": ["The spectrum is that of independent particles, without local fields or spin–orbit coupling. The free electrons' damping isn't calculated, but taken as 0.1 eV. The transitions between bands are smeared by 0.1 eV, and their lifetimes, which would smooth peaks and dips, are left out.", "A reflectance is a flat surface's at normal incidence, and the colour is that of its mirror reflection in daylight. They and ε are means over polarisations. The film is free-standing and has that mean ε, and the sunlight is AM1.5G. The sphere is far smaller than the wavelength, and a value for a range is a mean over photon energy.", "The lowest plasmon is taken as the first energy at which ε₁ rises through zero with an ε₂ under 2, or under 5 if that zero is sharp. The strongest peak of energy loss can lie far higher. Over 8 eV ε₁ often grazes zero, so the plasmon can be many eV wide, and another zero could have counted. Its energy hasn't been tested against measurement."], "values": {"unscreened_plasma_energy_of_free_electrons_eV": 6.69, "lowest_plasmon_eV": 12.35, "interband_onset_eV": null, "reflectance_percent": {"450 nm": 70, "550 nm": 75, "633 nm": 72, "650 nm": 71}, "permittivity_at_633_nm": {"ε1": -18, "ε2": 32}, "interband_ε2": {"0.5 eV": 77, "0.75 eV": 32, "1 eV": 41, "1.25 eV": 42, "1.5 eV": 37, "2 eV": 30, "3 eV": 10, "5 eV": 6.1}, "plasmonic_quality_−ε1/ε2_at_633_nm": 0.55, "colour_CIELAB": {"L*": 89, "a*": -1, "b*": 3, "C*": 3}, "sunlight_absorbed_by_an_opaque_piece_percent": 27, "daylight_through_a_10_nm_film_percent": 16, "absorption_of_a_small_sphere_in_water_um2_per_um3": {"400 to 700 nm": 12, "700 to 1350 nm": 3.3}, "mean_interband_ε2_from_800_to_2500_nm": 42}, "structure": {"cell": {"a": 4.56}, "sites": [["Lu", "1a", 0, 0, 0], ["In", "3c", 0, 0.5, 0.5]], "relaxed_in": "r²SCAN", "starting_structure": "a measured one from the Crystallography Open Database"}, "ground_state": {"method": "r²SCAN", "program": "dft", "energy_above_hull_meV_per_atom": 0, "magnetic_order": "none"}, "notes_on_the_results": {"notes": ["With the transitions between bands, the lowest plasmon lies at 12.35 eV, where the mean ε₁ rises through zero and ε₂, with the free electrons' part, is 0.17.", "Up to 8 eV, the mean ε₂ of the transitions between bands has local peaks of 76 at 0.4 eV and 44 at 1.2 eV. It is already over 1 at 0.3 eV, the lowest energy that is looked at, so no onset is given. A clear window, in which it stays under 1 just above the plasmon, is looked for only where the plasmon lies under 5 eV.", "The absorption of a small sphere of it in water has no strong, clear peak between 0.5 and 5 eV, but rises to 68 μm² per μm³ by 5 eV. The sphere's plasmon needs ε₁ near −3.5 and a small ε₂."]}, "run_times": {"this_property": ["r²SCAN single point with independent-particle optics (4 atoms, 686 k-points, 33 empty bands): 4.0 min on 4 vCPUs (AMD EPYC)."]}}